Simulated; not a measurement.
{"formula": "SrPtSnSi2", "space_group": "I4mm", "property": "plasma frequency and Fermi velocity", "method": {"name": "r²SCAN", "program": "The DFT code and BoltzTraP2 26.3.1", "known_error": "In our tests on 28 metals, its plasma frequencies missed the measured ones by 13% in the median and were mostly too high, most of all in the magnets Fe and FeSn, at 1.7 and 2.6 times the measured."}, "notes": ["BoltzTraP2 interpolated the bands from 444 irreducible k-points. The sums over the Fermi surface are at 300 K, without spin–orbit coupling. The plasma frequency is Drude's, unscreened. All electrons are taken to have one mean free path λ, which isn't calculated. Correlations that make electrons heavier are left out.", "The remaining notes are on the crystal's structure and ground state.", "r²SCAN puts grey tin, the reference for Sn, about 0.1 eV per atom too far below white tin, the metal (against the real difference in Mehl et al., arXiv:2010.07168). So a metal's formation energy can be about 0.1 eV too high for each Sn atom, as our fit to measured intermetallics also finds, with a wide scatter. That changes its energy above the hull only where elemental Sn is a competing phase."], "structure": {"cell": {"a": 4.513, "c": 10.403}, "sites": [["Sr", "2a", 0, 0, 0], ["Pt", "2a", 0, 0, 0.3423], ["Sn", "2a", 0, 0, 0.6008], ["Si", "4b", 0, 0.5, 0.2535]], "relaxed_in": "r²SCAN", "starting_structure": "a calculated one from the Open Quantum Materials Database"}, "values": {"plasma_frequency_eV": 4.84, "rms_fermi_velocity_1e5_m_per_s": 7.47, "resistivity_times_mean_free_path_1e-16_ohm_m2": 16.7, "lowest_plasma_frequency_eV": 3.9, "highest_plasma_frequency_eV": 5.24, "resistivity_times_mean_free_path_along_best_axis_1e-16_ohm_m2": 14.6, "resistivity_times_mean_free_path_along_worst_axis_1e-16_ohm_m2": 23.3}, "ground_state": {"method": "r²SCAN", "program": "dft", "energy_above_hull_meV_per_atom": 77, "magnetic_order": "none"}, "notes_on_the_results": {"notes": ["The plasma frequency is 5.24 eV in the ab plane and 3.90 along c, with a root mean square of 4.84. On their own k-mesh, these sums have 0.34 states per eV and atom at the Fermi level.", "The resistivity times λ is 14.6 × 10⁻¹⁶ Ω m² in the ab plane and 23.3 along c, with a harmonic mean of 16.7."]}, "run_times": {"this_property": ["r²SCAN single point with band energies, 4 runs (5 atoms, 400 k-points): from 12 s (bands at 84 k-points) to 23 s (bands at 320 k-points) on 4 vCPUs (AMD EPYC), summing to 71 s.", "r²SCAN single point with band energies (5 atoms, 400 k-points, bands at 444 k-points): 11 s on 16 vCPUs (Intel Xeon).", "BoltzTraP2, band interpolation and Boltzmann transport, 3 runs (5 atoms, 3 bands): from 5 s (84 irreducible k-points) to 7 s (444 irreducible k-points) on 4 vCPUs (AMD EPYC), summing to 18 s.", "Together these used 8.9 vCPU-minutes."]}}